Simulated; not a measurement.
{"formula": "Sr2ZnCoO2S2", "space_group": "P3m1", "property": "relaxed structure and formation energy", "method": {"name": "r²SCAN", "program": "dft", "known_error": "On compounds other than oxides and halides in our tests, it missed measured formation enthalpies by 0.06 eV per atom and volumes by 1.6% on average. Its competing phases and elements may have used any of our builds. Put on one zero, their energies agreed within 0.13 meV per atom in nine of ten, but about one magnetic run in fifty ended in another state."}, "notes": ["A learned potential took the relaxation's first steps, and DFT finished it. No distortion of lower symmetry was looked for, except any that an order of spins or orbitals brings, so the crystal may be unstable against one.", "The hull is built from a list of measured and predicted phases of these elements, in the same method. Most of those were relaxed by a learned potential and then loosely by DFT, which in a few left the potential's cell as it was.", "In our tests the cohesive energies of 22 transition metals missed by 0.4 eV per atom on average, and a compound carries its elements' errors in proportion.", "A label such as Sr1 counts that element's sites, in the structure's order.", "Our list of phases has no other structure of this formula, so none was compared.", "Its gap is called direct or indirect in the zone of the magnetic cell, which is 4 times as large as the crystal's primitive cell and folds its bands.", "r²SCAN can choose the wrong magnetic order, or give one to a crystal that really has none.", "r²SCAN puts the magnetic metals Cr, Fe and Co too low in energy beside many of their compounds, so this crystal's energy above the hull may be too high."], "caution": "Some of these results are doubtful; see the notes after them.", "values": {"formation_energy_eV_per_atom": -1.938, "energy_above_hull_meV_per_atom": 5, "cohesive_energy_eV_per_atom": 4.61, "band_gap_eV": 1.46, "gap_is_direct": false, "least_direct_gap_eV": 1.5, "density_g_per_cm3": 4.36, "volume_Å3_per_atom": 18.84, "magnetic_order": "antiferromagnetic", "kind_of_order_is_decided_in_this_method": true, "net_moment_μB_per_formula_unit": 0.0, "dimensions_of_bonding": 3, "is_polar": true, "nearest_neighbours_Å": {"Co–O": 1.85, "Zn–O": 1.88, "Co–S": 2.37, "Sr–O": 2.39, "Zn–S": 2.42}, "neighbours": {"Sr1 and Sr2": "3 O at 2.39 to 2.40 Å and 3 S at 3.18 Å [more S from 3.36 Å]", "Zn": "1 O at 1.88 Å and 3 S at 2.42 Å [ZnOS₃ tetrahedron]", "Co": "1 O at 1.85 Å and 3 S at 2.37 Å [CoOS₃ tetrahedron]", "O1": "1 Co at 1.85 Å and 3 Sr at 2.39 Å", "O2": "1 Zn at 1.88 Å and 3 Sr at 2.40 Å", "S1": "3 Co at 2.37 Å and 3 Sr at 3.18 Å", "S2": "3 Zn at 2.42 Å and 3 Sr at 3.18 Å"}, "shortest_distances_of_other_pairs_Å": {"Sr–Co": 3.47, "Sr–Zn": 3.51, "Sr–Sr": 3.91, "Zn–Zn": 3.91, "Co–Co": 3.91}, "lowest_mixture_of_other_formulas": [{"formula": "SrS", "space_group": "Fm-3m", "share_of_atoms": 0.333, "formation_energy_eV_per_atom": -2.464, "structure_is_from": "the Materials Project"}, {"formula": "SrZnOS", "space_group": "P6_3mc", "share_of_atoms": 0.333, "formation_energy_eV_per_atom": -2.054, "structure_is_from": "OQMD"}, {"formula": "ZnCo2O4", "space_group": "Fd-3m", "share_of_atoms": 0.292, "formation_energy_eV_per_atom": -1.5, "structure_is_from": "the Materials Project"}, {"formula": "Co", "share_of_atoms": 0.042}], "energy_above_that_mixture_meV_per_atom": 5}, "structure": {"cell": {"a": 3.908, "c": 11.4}, "sites": [["Sr", "1a", 0, 0, 0], ["Sr", "1b", "1/3", "2/3", 0.4911], ["Zn", "1c", "2/3", "1/3", 0.7273], ["Co", "1c", "2/3", "1/3", 0.2311], ["O", "1c", "2/3", "1/3", 0.0687], ["O", "1c", "2/3", "1/3", 0.5624], ["S", "1a", 0, 0, 0.2946], ["S", "1b", "1/3", "2/3", 0.8029]], "relaxed_in": "r²SCAN", "before_relaxation": {"source": "a calculated one from the Open Quantum Materials Database", "space_group": "P3m1", "cell": {"a": 3.917, "c": 11.571}, "sites": [["Sr", "1a", 0, 0, 0], ["Sr", "1b", "1/3", "2/3", 0.4944], ["Zn", "1c", "2/3", "1/3", 0.7299], ["Co", "1c", "2/3", "1/3", 0.2311], ["O", "1c", "2/3", "1/3", 0.0694], ["O", "1c", "2/3", "1/3", 0.5654], ["S", "1a", 0, 0, 0.2997], ["S", "1b", "1/3", "2/3", 0.8057]]}}, "notes_on_the_results": {"notes": ["Through its 3 O and 3 S, Sr1 shares edges with 6 Sr and 3 Zn, and corners with 3 Zn and 3 Co. Through its 3 O and 3 S, Sr2 shares edges with 6 Sr and 3 Co, and corners with 3 Zn and 3 Co. Through its 1 O and 3 S, Zn shares edges with 3 Sr, and corners with 6 Sr and 6 Zn (Zn–S–Zn 108°). Through its 1 O and 3 S, Co shares edges with 3 Sr, and corners with 6 Sr and 6 Co (Co–S–Co 111°).", "The formation energy is relative to fcc Sr (ferromagnetic in r²SCAN, unlike the real metal; the moments lower that metal by about 8 meV per Sr atom), hcp Zn, ferromagnetic fcc Co (lower in r²SCAN than its usual form), O₂ molecules and orthorhombic S₈.", "A non-collinear magnetic order, of which none was calculated, is likely to be lower.", "Without a U, the gap in r²SCAN of a compound with moments on an open d shell can be several times too narrow."]}, "run_times": {"relaxation_and_ground_state": ["The learned potential PET-OMat, first guess at the structure, which DFT may not use (8 atoms): 9 s on 4 vCPUs (AMD EPYC).", "r²SCAN single point, 10 runs: from 6 s (8 atoms, 72 k-points, light settings) to 30 s (8 atoms, 576 k-points, spin-polarised) on 4 vCPUs (AMD EPYC), summing to 2.5 min.", "r²SCAN single point, 5 runs (spin-polarised): from 16 s (32 atoms, 24 k-points, light settings) to 85 s (32 atoms, 144 k-points) on 16 vCPUs (AMD EPYC), summing to 3.2 min.", "r²SCAN relaxation (8 atoms, 72 k-points, spin-polarised, 7 steps): 22 s on 4 vCPUs (AMD EPYC).", "r²SCAN relaxation, 2 runs (spin-polarised): 17 s (16 atoms, 36 k-points, 5 steps) and 27 s (32 atoms, 18 k-points, 4 steps) on 16 vCPUs (AMD EPYC).", "r²SCAN single point with band energies, 2 runs (32 atoms, 144 k-points, spin-polarised): 89 s (bands at 49 k-points) and 2.1 min (bands at 29 k-points) on 16 vCPUs (AMD EPYC).", "Together these used 2.2 vCPU-hours."]}}